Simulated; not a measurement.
{"formula": "MgPd14Cu", "space_group": "Amm2", "property": "plasma frequency and Fermi velocity", "method": {"name": "r²SCAN", "program": "The DFT code and BoltzTraP2 26.3.1", "known_error": "In our tests on 28 metals, its plasma frequencies missed the measured ones by 13% in the median and were mostly too high, most of all in the magnets Fe and FeSn, at 1.7 and 2.6 times the measured."}, "notes": ["BoltzTraP2 interpolated the bands from 14677 irreducible k-points. The sums over the Fermi surface are at 300 K, without spin–orbit coupling. The plasma frequency is Drude's, unscreened. All electrons are taken to have one mean free path λ, which isn't calculated. Correlations that make electrons heavier are left out.", "These are the figures of the magnetic order that is given, and can change much with that order."], "caution": "The crystal's structure or ground state is in some doubt; see the notes after the results.", "values": {"plasma_frequency_eV": 4.71, "rms_fermi_velocity_1e5_m_per_s": 3.52, "resistivity_times_mean_free_path_1e-16_ohm_m2": 9.64, "lowest_plasma_frequency_eV": 3.95, "highest_plasma_frequency_eV": 5.23, "resistivity_times_mean_free_path_along_best_axis_1e-16_ohm_m2": 7.92, "resistivity_times_mean_free_path_along_worst_axis_1e-16_ohm_m2": 12.4, "spin_polarisation_of_current_percent": 9}, "structure": {"cell": {"a": 9.036, "b": 5.523, "c": 9.503}, "sites": [["Mg", "2a", 0, 0, 0], ["Pd", "2b", 0.5, 0, 0.1664], ["Pd", "2b", 0.5, 0, 0.6659], ["Pd", "4c", 0.2455, 0, 0.3342], ["Pd", "4c", 0.2491, 0, 0.8333], ["Pd", "4d", 0, 0.2498, 0.7506], ["Pd", "4e", 0.5, 0.2495, 0.4165], ["Pd", "8f", 0.2444, 0.2487, 0.582], ["Cu", "2a", 0, 0, 0.5]], "relaxed_in": "r²SCAN", "starting_structure": "a calculated one from the Alexandria database"}, "ground_state": {"method": "r²SCAN", "program": "dft", "energy_above_hull_meV_per_atom": 27, "magnetic_order": "ferromagnetic", "kind_of_order_is_decided_in_this_method": false}, "notes_on_the_results": {"notes": ["The plasma frequency is 5.23 eV along b, 4.85 along c and 3.95 along a, with a root mean square of 4.71.", "The resistivity times λ is 7.92 × 10⁻¹⁶ Ω m² along b, 9.62 along c and 12.4 along a, with a harmonic mean of 9.64.", "The mean plasma frequency is 3.48 eV for the majority spin and 3.17 eV for the minority spin, which add in squares. In these sums the two spins have 0.19 and 0.83 states per eV and atom, with root-mean-square velocities of 6.07 and 2.62 × 10⁵ m/s. With one relaxation time, the current's spin polarisation is 9%, in favour of the majority spin.", "The remaining notes are on the crystal's structure and ground state.", "The magnetic order is undecided, since the lowest states are too close to rank with confidence. DFT often gives a metal weak moments that the real one lacks, so this one's may not be real."]}, "run_times": {"this_property": ["r²SCAN single point with band energies, 113 runs (16 atoms, 960 k-points, spin-polarised): from 90 s to 5.6 min (both of those: bands at 267 k-points) on 16 vCPUs, summing to 5.7 h.", "BoltzTraP2, band interpolation and Boltzmann transport, 5 runs (16 atoms, 43 bands): from 16 s (172 irreducible k-points) to 70 s (2,712 irreducible k-points) on 4 vCPUs (AMD EPYC), summing to 2.6 min.", "BoltzTraP2, band interpolation and Boltzmann transport, 2 runs (16 atoms, 43 bands): 3.0 min (7,168 irreducible k-points) and 16 min (14,677 irreducible k-points) on 32 vCPUs.", "Together these used 102 vCPU-hours."]}}